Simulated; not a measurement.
{"formula": "Y3PdZn3Si2", "space_group": "P-62m", "property": "electric field gradients and quadrupole couplings", "method": {"name": "r²SCAN", "program": "our DFT code", "known_error": "In our tests on 74 crystals, 83 quadrupole couplings of various elements lay typically 10% from the measured ones, and within 25% four times in five, though small ones can be far off."}, "notes": ["The gradients are for atoms at rest. Vzz is the tensor's principal value of largest size. A coupling is the size of eQVzz/h, for the isotope's tabulated quadrupole moment Q (Stone, IAEA, INDC(NDS)-0833, 2021).", "The gradient at Pd is what is left of large parts that cancel. In our repeats of gradients over 0.3 × 10²¹ V/m² that passed our other checks, our DFT code's and VASP's sizes differed by over a quarter at 3 of 36 sites of Pd and 12 of 55 of Pt."], "caution": "Some of these results are doubtful; see the notes after them.", "values": {"sites": {"Y": {"Vzz_1e21_V_per_m2": -2.58, "asymmetry": 0.38}, "Pd": {"Vzz_1e21_V_per_m2": 0.96, "asymmetry": 0.0, "isotope": "105Pd", "quadrupole_coupling_size_MHz": 15.3, "highest_NQR_line_MHz": 4.58}, "Zn": {"Vzz_1e21_V_per_m2": -3.94, "asymmetry": 0.41, "Vzz_axis": "along c", "isotope": "67Zn", "quadrupole_coupling_size_MHz": 11.6, "highest_NQR_line_MHz": 3.39}, "Si": {"Vzz_1e21_V_per_m2": -3.55, "asymmetry": 0.0}}}, "structure": {"cell": {"a": 6.874, "c": 4.22}, "sites": [["Y", "3f", 0.4151, 0, 0], ["Pd", "1a", 0, 0, 0], ["Zn", "3g", 0.7587, 0, 0.5], ["Si", "2d", "1/3", "2/3", 0.5]], "relaxed_in": "r²SCAN", "starting_structure": "a guess, made by putting other elements into another crystal's structure, and relaxing or resizing it with learned potentials"}, "ground_state": {"method": "r²SCAN", "program": "our DFT code", "energy_above_hull_meV_per_atom": 0, "magnetic_order": "none"}, "notes_on_the_results": {"notes": ["At Y, Pd and Si, a coarser mesh of k-points may change the gradient by up to a quarter, or by 0.04 × 10²¹ V/m² where it is small."]}, "run_times": {"this_property": ["Our DFT code, r²SCAN single point with electric field gradients (9 atoms, 2,736 k-points): 16 s on 16 vCPUs (AMD EPYC).", "Our DFT code, r²SCAN single point with electric field gradients (9 atoms, 1,500 k-points): 34 s on 4 vCPUs (AMD EPYC).", "Together these used 6.5 vCPU-minutes."]}}